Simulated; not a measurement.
{"formula": "BN", "crystal": "cubic BN", "space_group": "F-43m", "property": "how much a point defect lowers the lattice thermal conductivity", "of": {"defect": "P on N's site", "site": "4c (0.25, 0.25, 0.25)", "charge": 1, "unpaired_electrons": 1, "masses_amu": {"P": 31.0, "N": 14.0}, "1e20_per_cm3_as_percent_of_the_atoms": 0.059}, "method": {"programs": "VASP 6.6.1, with our own scripts for the relaxations and force constants", "steps": ["The defect's spin and starting structure were taken from a separate search of ours in VASP, among several structures. By that search's energies in r²SCAN, set against HSE06's band edges, this is its stable charge for Fermi levels from 0 to 0.72 eV above the valence-band top, in a gap of 5.79 eV.", "The aim was to relax it in r²SCAN in supercells of 64 and 216 sites, and in HSE06 and PBEsol in 64, in a uniform background charge, and to take its force constants from moving the nearby atoms by ±0.02 Å, for its scattering of phonons. The runs have a cutoff of 420 eV and one k-point, away from Γ, but for r²SCAN's relaxation in the small supercell, which has 4 symmetric ones."], "sites_in_the_supercells": {"small": 64, "large": 216}}, "no_result": "Its force constants in r²SCAN, in the small supercell, leave one distortion unstable, but relaxing along that gained under 1 meV. So either its well is too flat for these force constants to resolve, or the single k-point has softened it, and no harmonic scattering rates can be given.", "structure": {"host": {"cell_in_Å": {"r²SCAN": {"a": 3.613}, "HSE06": {"a": 3.597}, "PBEsol": {"a": 3.607}}, "sites_in_r²SCAN": [["B", "4a", 0.0, 0.0, 0.0], ["N", "4c", 0.25, 0.25, 0.25]], "starting_structure": "a measured one from the Crystallography Open Database"}}, "notes": ["VASP prints its BRMIX warning once in a charged cell's first, rough run, since that starts from neutral atoms' density. That one is harmless."], "run_times": ["r²SCAN relaxation in VASP, 2 runs (64 atoms): 290 to 477 s each on 32 vCPUs (AMD EPYC).", "r²SCAN relaxation in VASP, 2 runs (64 atoms): 39 to 48 s each on 16 vCPUs (AMD EPYC).", "r²SCAN force constants in VASP (64 atoms): 5,091 s on 16 vCPUs (AMD EPYC).", "the change in the force constants, and the supercell's stability: 2 s on 4 vCPUs (AMD EPYC)."]}